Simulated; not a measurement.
{"formula": "KZnRuCl6", "space_group": "P312", "property": "effective masses", "method": {"name": "r²SCAN+rVV10 without spin–orbit coupling or phonons, as the bare bands' conductivity masses, averaged over each edge's carriers at 300 K", "program": "The DFT code and BoltzTraP2 26.3.1"}, "notes": ["A carrier's mass is the harmonic mean over directions.", "The distance to the next band is the least at one k-point, among the states within 0.1 eV of the edge.", "The masses are averaged over magnetic domains.", "A density-of-states mass is that of one band with both spins which would hold as many carriers.", "The moments are held in their order, which a real crystal may have lost at 300 K. Another order, even of nearly the same energy, can halve or double a heavy mass.", "The calculated cell is nearly 2 copies of a smaller one. That folds the bands, so the next band can be the same one, brought from another wavevector.", "The remaining notes are on the crystal's structure and ground state.", "Without a U, the gap in r²SCAN+rVV10 of a compound with moments on an open d shell can be several times too narrow.", "r²SCAN+rVV10 can choose the wrong magnetic order, or give one to a crystal that really has none."], "caution": "Some of these results are doubtful; see the notes after them.", "structure": {"cell": {"a": 6.239, "c": 6.826}, "sites": [["K", "1a", 0, 0, 0], ["Zn", "1d", "1/3", "2/3", 0.5], ["Ru", "1f", "2/3", "1/3", 0.5], ["Cl", "6l", 0.3727, 0.0103, 0.2999]], "relaxed_in": "r²SCAN+rVV10", "starting_structure": "a calculated one from the Alexandria database"}, "values": {"electron_mass_mₑ": 21, "electron_masses_by_direction_mₑ": {"in the ab plane": 16, "along c": 45}, "electron_density_of_states_mass_mₑ": 9.5, "effective_density_of_conduction_states_at_300_K_per_cm3": 7.3e+20, "distance_to_the_next_conduction_band_of_its_spin_eV": 0.0, "distance_to_the_conduction_bottom_of_the_other_spin_eV": 1.37, "hole_mass_mₑ": 11, "hole_masses_by_direction_mₑ": {"in the ab plane": 11, "along c": 11}, "hole_density_of_states_mass_mₑ": 6.9, "effective_density_of_valence_states_at_300_K_per_cm3": 4.5e+20, "distance_to_the_next_valence_band_of_its_spin_eV": 0.0, "distance_to_the_valence_top_of_the_other_spin_eV": 0.34}, "ground_state": {"method": "r²SCAN+rVV10", "program": "dft", "energy_above_hull_meV_per_atom": 31, "magnetic_order": "ferromagnetic", "kind_of_order_is_decided_in_this_method": false}, "notes_on_the_results": {"notes": ["The gap of these bands, 0.56 eV, is well under HSE06's, 2.04, so their edges may be other states than the real ones, or have other shapes.", "The remaining notes are on the crystal's structure and ground state.", "A distortion to a lower symmetry shifts atoms by up to 0.09 Å, which is averaged out in the structure that is given.", "The ground state leaves out spin–orbit coupling, which is strong on Ru, and can change or remove the moments, and with them the order and any gap."], "on_the_method": {"known_error": "We have no test on magnets or on bands as narrow as its electrons' and holes', whose masses depend strongly on the functional, and whose real carriers often hop as small polarons."}}, "run_times": {"this_property": ["r²SCAN+rVV10 single point with band energies, 4 runs (18 atoms, 96 k-points, spin-polarised): from 78 s (bands at 42 k-points) to 3.1 min (bands at 320 k-points) on 16 vCPUs (Intel Xeon), summing to 10 min.", "BoltzTraP2, band interpolation and Boltzmann transport (18 atoms, 9 bands, 223 irreducible k-points): 6 s on 4 vCPUs (AMD EPYC).", "Together these used 2.7 vCPU-hours."]}}